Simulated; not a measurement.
{"formula": "La3CS2", "space_group": "Fddd", "property": "plasma frequency and Fermi velocity", "method": {"name": "r²SCAN", "program": "The DFT code and BoltzTraP2 26.3.1", "known_error": "In our tests on 28 metals, its plasma frequencies missed the measured ones by 13% in the median and were mostly too high, most of all in the magnets Fe and FeSn, at 1.7 and 2.6 times the measured."}, "notes": ["BoltzTraP2 interpolated the bands from 1187 irreducible k-points. The sums over the Fermi surface are at 300 K, without spin–orbit coupling. The plasma frequency is Drude's, unscreened. All electrons are taken to have one mean free path λ, which isn't calculated. Correlations that make electrons heavier are left out."], "values": {"plasma_frequency_eV": 3.16, "rms_fermi_velocity_1e5_m_per_s": 5.61, "resistivity_times_mean_free_path_1e-16_ohm_m2": 28.8, "lowest_plasma_frequency_eV": 2.86, "highest_plasma_frequency_eV": 3.36, "resistivity_times_mean_free_path_along_best_axis_1e-16_ohm_m2": 26.0, "resistivity_times_mean_free_path_along_worst_axis_1e-16_ohm_m2": 35.3}, "structure": {"origin_choice": 2, "cell": {"a": 8.241, "b": 11.599, "c": 24.355}, "sites": [["La", "16e", 0.3473, 0.125, 0.125], ["La", "32h", 0.1124, 0.3619, 0.2139], ["C", "16g", 0.125, 0.125, 0.0408], ["S", "16g", 0.125, 0.125, 0.377], ["S", "16g", 0.125, 0.125, 0.5443]], "relaxed_in": "r²SCAN", "starting_structure": "a calculated one from the Alexandria database"}, "ground_state": {"method": "r²SCAN", "program": "dft", "energy_above_hull_meV_per_atom": 8, "magnetic_order": "none"}, "notes_on_the_results": {"notes": ["The plasma frequency is 3.36 eV along b, 3.23 along a and 2.86 along c, with a root mean square of 3.16. On their own k-mesh, these sums have 0.29 states per eV and atom at the Fermi level.", "The resistivity times λ is 26.0 × 10⁻¹⁶ Ω m² along b, 26.7 along a and 35.3 along c, with a harmonic mean of 28.8."]}, "run_times": {"this_property": ["r²SCAN single point with band energies, 10 runs (24 atoms, 96 k-points): from 24 s (bands at 30 k-points) to 2.2 min (bands at 594 k-points) on 16 vCPUs (AMD EPYC), summing to 15 min.", "BoltzTraP2, band interpolation and Boltzmann transport, 5 runs (24 atoms, 8 bands): from 3 s (30 irreducible k-points) to 10 s (1,187 irreducible k-points) on 4 vCPUs (AMD EPYC), summing to 23 s.", "Together these used 4.0 vCPU-hours."]}}